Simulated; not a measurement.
{"formula": "Rb3HgGe2Br9", "space_group": "P-3m1", "property": "refractive index and optical absorption", "method": {"name": "r²SCAN+rVV10 by independent particles, moved to HSE06's gap, without excitons, local fields, phonons or spin–orbit coupling", "program": "dft", "known_error": "In our tests on 54 crystals with direct gaps over 1.2 eV, it missed the refractive index measured below the gap by 3% on average, while Abbe numbers were about a quarter too high, and absorption near the edge was often only half the measured."}, "notes": ["If p, d or f levels of Hg form a band edge, spin–orbit coupling mixes them, which can shrink the spread between polarisations.", "The onsets share the error of HSE06's gap. In our tests on 31 oxides and halides of Zn, Cd, Ga, In, Ge, Sn or Sb, HSE06's gap was nearly always narrower than the measured one, by 0.55 eV on average."], "caution": "The crystal's structure or ground state is in some doubt; see the notes after the results.", "values": {"refractive_index_at_long_wavelengths": 2.59, "electronic_permittivity": 6.72, "refractive_index_at_589_nm": 1.6, "refractive_index_at_589_nm_by_polarisation": {"across c": 1.66, "along c": 1.48}, "birefringence_at_long_wavelengths": 0.063, "birefringence_at_589_nm": 0.187, "abbe_number": null, "onset_of_direct_absorption_at_1_per_μm_eV": 1.35, "onset_above_band_gap_eV": 0.31, "onset_of_direct_absorption_at_10_per_μm_eV": 1.57, "direct_absorption_at_589_nm_per_μm": 28, "efficiency_of_an_ideal_solar_cell_0.5_μm_thick_by_direct_absorption_percent": 23.5}, "structure": {"cell": {"a": 7.743, "c": 9.484}, "sites": [["Rb", "1a", 0, 0, 0], ["Rb", "2d", "1/3", "2/3", 0.3354], ["Hg", "1b", 0, 0, 0.5], ["Ge", "2d", "1/3", "2/3", 0.835], ["Br", "3e", 0.5, 0, 0], ["Br", "6i", 0.1687, 0.8313, 0.6696]], "relaxed_in": "r²SCAN+rVV10", "starting_structure": "a calculated one from the Alexandria database"}, "ground_state": {"method": "r²SCAN+rVV10", "program": "dft", "energy_above_hull_meV_per_atom": 35, "magnetic_order": "none"}, "notes_on_the_results": {"notes": ["Every transition is moved up by 0.39 eV, which makes the least direct gap 1.35 eV, as in HSE06. The band gap in HSE06 is 1.04 eV, and without phonons nothing is absorbed between the two.", "The transition across r²SCAN+rVV10's least direct gap, at Γ, is allowed: its Kane energy 2|p|²/m is 3.77 eV, as a mean over polarisations (0.00 across c and 11 along c).", "Some polarisation reaches 1 per μm at 1.35 eV, and at 1.53 eV all of them do, a spread of 0.17 eV. By axis, it is first reached at 1.53 eV across c and 1.35 eV along c.", "Up to 8 eV, the mean ε₂, smoothed by 0.1 eV, has peaks of 11 at 1.8 eV and 6.6 at 3.8 eV.", "Light of 589 nm lies above the direct gap, so the index there is the real part of a complex one, which we haven't tested and which can change fast with the wavelength. The mean index doesn't rise from 656 nm to 486, where it is 3.03 and 1.81, so it has no Abbe number.", "Sunlight (AM1.5G) offers 46.1 mA/cm² above the band gap of 1.04 eV, of which a film 500 nm thick on a mirror, with no reflection at its front, absorbs 34.5 by direct transitions. With only the radiative loss of a perfect absorber with that gap, a film's efficiency would be 23.5%. With so indirect a gap a real film also absorbs with a phonon's help, as silicon does, and could be far more efficient.", "The remaining notes are on the crystal's structure and ground state.", "At its size, the gap in r²SCAN+rVV10 is typically 20 to 40% too narrow, by our tests, and can be under half the real one."]}, "run_times": {"this_property": ["HSE06 single point with band energies (15 atoms, 36 k-points, bands at 4 k-points): 84 s on 16 vCPUs (Intel Xeon).", "r²SCAN+rVV10 single point with independent-particle optics (15 atoms, 100 k-points, 154 bands, k·p interpolation between the k-points): 2.2 min on 4 vCPUs (Intel Xeon).", "r²SCAN+rVV10 single point with independent-particle optics (15 atoms, 100 k-points, 1 k-point for the optics, 25 empty bands): 64 s on 4 vCPUs (Intel Xeon).", "Together these used 35 vCPU-minutes."]}}